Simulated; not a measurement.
{"film": "amorphous Ga–Zn oxide (Ga:Zn = 5:1)", "defect": "one added H", "method": "Plane-wave PAW DFT in VASP 6.6.1, with the potentials In_d, Ga_d_GW, Zn, O and H, at 450 eV, in a periodic amorphous cell of about 72 metal atoms, made self-consistent at the one k-point (¼, ¼, ¼). Each run begins with a rough one in PBEsol, which in a charged cell gives a BRMIX warning, as it starts from neutral atoms. Every run is a single point at a structure that r²SCAN relaxed in our DFT code, in a cell that a learned potential had quenched. A defect's structure is a minimum from a search about one site. It needn't be the lowest there, nor its charge the stable one. The cell has one defect for about 100 O, and a uniform background cancels any charge. Its O are matched to the perfect film's by the least movement, which also names any vacant site, and a distance from the defect is from the nearest of that site and its H. r²SCAN and LAK are meta-GGAs, and HSE06 is a screened hybrid. A quadrupole coupling, as NMR sees it, is C_Q = eQV_zz/h, where V_zz is the largest principal value in size of the electric field gradient at the nucleus, with the atoms at rest and no spin. η is that tensor's asymmetry, from 0 to 1, and near 1 the sign of C_Q means little. Q is 2.85783 for ²H, −25.58 for ¹⁷O, 772 for ¹¹⁵In, 107 for ⁷¹Ga and 122 for ⁶⁷Zn, in mb (Pyykkö, Mol. Phys. 116, 1328, 2018), the last good to 8%. The cores are frozen, so their polarisation is left out. The atoms described are any H, any hydroxyl's O, the nearest metal to any H on metal and, where electrons are trapped, the nearby metal or pair of metals whose spheres gain most s electrons in r²SCAN. Beside an H, those must also match the metals that hold the electrons in our DFT code. If that leaves no O or no metal, the most changed one is added, which is that within 4 Å whose 1s level the defect moves most, up or down. In, Ga and Zn count as bonded to O within 2.65, 2.35 and 2.5 Å, and to H within 2.45, 2.2 and 2.25, and H to O within 1.3.", "film's_making": "The film is modelled by 8 cubic, periodic and stoichiometric cells of 174 atoms, with no surface and no hydrogen of their own. A learned potential cooled each from a melt, at 10 K/ps from 1,900 to 700 K, at no pressure. r²SCAN relaxed the cells to zero pressure, though a cube keeps a shear stress of about 1 GPa, and aged them: it put a vacancy (neutral, and +2) or a proton at each O, or a hydride beside each metal atom, relaxed, undid that and relaxed again, and kept any form that was over 0.04 eV lower with no O–O or metal–metal bond. A wider search can still find lower ones. A sputtered or ALD film isn't made so, and its structure may differ.", "known_errors": "Against PySCF's r²SCAN with all electrons in 11 small molecules, the gradients at In, Ga and Zn were on average 10 to 12% too small with the usual potentials, and 2 to 4% with semicore ones, which free the next s and p shells. With either they were about 4% too small at O, and 3% too large at H. In four cells of amorphous InGaZnO₄, semicore potentials raised In's by 10%, Ga's by 9% and Zn's by 4%. No value here is corrected for that. In five defects' cells with the usual potentials, a cutoff of 600 eV or four k-points moved an element's in r²SCAN by under 1% on average. No larger cell was tried, and no second code has repeated a film.", "lab_check": "Against seven measured couplings of Zn, Ga and O in crystalline oxides and hydroxides, r²SCAN's median miss was 20%, which misses our bar of 15%, LAK's 20% and HSE06's 18%. r²SCAN's were 20 to 26% too small at three Ga, 43% at the one Zn, and up to 17% too large at three O. With semicore potentials, which we tried afterwards, its median miss was 18%. We found none at In or H, or in a film.", "series": "Quadrupole couplings: added H atoms in amorphous Ga–Zn oxide (Ga:Zn = 5:1)", "cell": {"name": "cell 7, site 72", "atoms_with_no_defect": "Ga60 Zn12 O102", "side_Å": 12.86, "film's_density_g/cm³": 5.2}, "charge": "−1", "hydrogen_is": "H on metal", "atoms_within_4_Å_of_the_defect_or_described_below,_by_their_numbers_in_this_cell,_xyz_in_Å": "H 174: 0.00 0.00 0.00; Ga 0: -1.11 -0.20 1.06; O 153: 0.31 2.10 -1.06; Ga 17: 0.31 0.70 -2.26; O 164: 1.55 -0.55 -1.73; O 139: 0.05 -0.92 2.44; Ga 14: 1.06 -2.17 -1.00; O 72: -0.75 -2.40 -0.77; O 168: -2.59 -0.53 -0.20; O 170: -1.69 1.35 1.84; Ga 28: -1.97 -1.38 -1.74; O 131: 2.40 1.36 1.31; Ga 18: 2.04 2.26 -0.29; O 75: 1.66 -2.49 0.72; O 100: -1.20 -0.12 -2.83; Zn 63: 1.68 0.07 2.81; Ga 37: 0.60 -2.65 2.27; O 154: -2.68 -1.16 2.28; Ga 22: -0.83 3.54 -1.04; Zn 61: 3.78 -0.27 -0.99; O 113: 3.37 1.58 -1.35", "about_this_form": ["This form came from a search for H on metal, which usually isn't the lowest at this charge: in r²SCAN a hydroxyl beside a metal–metal bond is often lower."], "nuclei": [{"nucleus": "²H of atom 174", "is": "an H on metal", "neighbours_(and_how_many_O_each_metal_has)": "Ga at 1.55 Å (4 O); nearest O at 2.37 and 2.39 Å", "C_Q_MHz": {"r²SCAN": 0.08, "LAK": 0.083, "HSE06": 0.08}, "η": {"r²SCAN": 0.02, "LAK": 0.02, "HSE06": 0.03}}, {"nucleus": "¹⁷O of atom 168", "is": "the most changed O within 4 Å", "neighbours_(and_how_many_O_each_metal_has)": "Ga at 1.87 Å (4 O), Ga at 1.88 Å (5 O), Ga at 1.98 Å (4 O)", "from_the_defect_Å": 2.66, "in_the_perfect_film": "Ga at 1.87 Å (4 O), Ga at 1.89 Å (4 O), Ga at 1.98 Å (5 O)", "moved_from_there_Å": 0.15, "in_the_perfect_film_in_r²SCAN": {"C_Q_MHz": 4.42, "η": 0.44}, "C_Q_MHz": {"r²SCAN": 3.73, "LAK": 3.47, "HSE06": 3.83}, "η": {"r²SCAN": 0.51, "LAK": 0.53, "HSE06": 0.5}}, {"nucleus": "⁷¹Ga of atom 0", "is": "the nearest metal to an H on metal", "neighbours": "O at 1.83, 1.94, 1.98 and 2.20 Å; H at 1.55 Å; nearest metal Ga at 3.00 Å", "from_the_defect_Å": 1.55, "in_the_perfect_film": "O at 1.80, 1.81, 1.87 and 1.94 Å; nearest metal Ga at 2.82 Å", "moved_from_there_Å": 0.28, "in_the_perfect_film_in_r²SCAN": {"C_Q_MHz": 24.7, "η": 0.66}, "C_Q_MHz": {"r²SCAN": -23.4, "LAK": -23.5, "HSE06": -24.1}, "η": {"r²SCAN": 0.78, "LAK": 0.78, "HSE06": 0.77}}], "other_atoms_within_4_Å": {"columns": "the atom (and its neighbours), its distance from the defect in Å, C_Q in MHz in the perfect film in r²SCAN, the same here in r²SCAN, LAK and HSE06, and η here in r²SCAN", "rows": ["O 153 (Ga3) 2.37 4.88 6.12 5.76 6.33 0.40", "Ga 17 (4 O) 2.39 -10.8 -9.9 -10.0 -10.2 0.72", "O 164 (Ga2Zn2, was Ga2Zn) 2.39 5.01 -3.98 -3.80 -4.15 0.78", "O 139 (Ga2Zn) 2.61 6.32 5.11 4.89 5.21 0.44", "Ga 14 (4 O) 2.62 8.9 10.8 10.9 11.3 0.36", "O 72 (Ga3) 2.63 5.25 5.86 5.58 6.00 0.18", "O 170 (Ga2Zn) 2.84 4.89 4.88 4.46 5.10 0.63", "Ga 28 (4 O) 2.97 15.1 10.9 10.9 11.3 0.86", "O 131 (Ga2Zn) 3.05 5.55 5.78 5.40 5.97 0.20", "Ga 18 (4 O) 3.06 -19.1 -18.7 -18.6 -19.5 0.75", "O 75 (Ga3) 3.08 5.24 5.47 5.05 5.68 0.38", "O 100 (Ga2Zn) 3.08 5.74 5.71 5.36 5.87 0.20", "Zn 63 (5 O, was 4 O) 3.28 17.6 13.4 13.6 13.6 0.66", "Ga 37 (4 O, was 5 O) 3.54 18.8 -23.7 -23.6 -24.7 0.46", "O 154 (Ga3Zn) 3.70 2.83 3.50 3.30 3.64 0.81", "Ga 22 (4 O) 3.79 23.7 25.8 26.0 26.7 0.13", "Zn 61 (5 O, was 4 O) 3.92 -25.8 -31.5 -31.7 -33.0 0.91", "O 113 (GaZn2) 3.96 4.74 4.78 4.44 4.93 0.59"]}, "run_times": ["r²SCAN ground state, with core levels and field gradients, in VASP, 2 runs (174 to 175 atoms): 431 to 826 s each on 16 vCPUs (AMD EPYC, Intel Xeon).", "LAK ground state, with core levels and field gradients, in VASP (175 atoms): 724 s on 16 vCPUs (AMD EPYC).", "HSE06 ground state, with core levels and field gradients, in VASP (175 atoms): 3,562 s on 16 vCPUs (Intel Xeon)."]}